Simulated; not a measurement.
{"formula": "LaCoZn2", "space_group": "Cmcm", "property": "plasma frequency and Fermi velocity", "method": {"name": "r²SCAN", "program": "The DFT code and BoltzTraP2 26.3.1", "known_error": "In our tests on 28 metals, its plasma frequencies missed the measured ones by 13% in the median and were mostly too high, most of all in the magnets Fe and FeSn, at 1.7 and 2.6 times the measured."}, "notes": ["BoltzTraP2 interpolated the bands from 847 irreducible k-points. The sums over the Fermi surface are at 300 K, without spin–orbit coupling. The plasma frequency is Drude's, unscreened. All electrons are taken to have one mean free path λ, which isn't calculated. Correlations that make electrons heavier are left out.", "These are the figures of the magnetic order that is given, and can change much with that order.", "The remaining notes are on the crystal's structure and ground state.", "r²SCAN puts the magnetic metals Cr, Fe and Co too low in energy beside many of their compounds, so one that has been made can seem unstable, most of all where that element is among its competing phases.", "r²SCAN can give a metal moments that are too large, or that the real one lacks, and can choose the wrong order."], "caution": "The crystal's structure or ground state is in some doubt; see the notes after the results.", "structure": {"cell": {"a": 3.95, "b": 9.792, "c": 7.676}, "sites": [["La", "4c", 0, 0.0495, 0.25], ["Co", "4c", 0, 0.7941, 0.25], ["Zn", "8f", 0, 0.3331, 0.0485]], "relaxed_in": "r²SCAN", "starting_structure": "a calculated one from the Alexandria database"}, "values": {"plasma_frequency_eV": 2.97, "rms_fermi_velocity_1e5_m_per_s": 3.71, "resistivity_times_mean_free_path_1e-16_ohm_m2": 22.3, "lowest_plasma_frequency_eV": 2.36, "highest_plasma_frequency_eV": 3.69, "resistivity_times_mean_free_path_along_best_axis_1e-16_ohm_m2": 14.5, "resistivity_times_mean_free_path_along_worst_axis_1e-16_ohm_m2": 37.6}, "ground_state": {"method": "r²SCAN", "program": "dft", "energy_above_hull_meV_per_atom": 91, "magnetic_order": "antiferromagnetic", "kind_of_order_is_decided_in_this_method": false}, "notes_on_the_results": {"notes": ["The plasma frequency is 3.69 eV along a, 2.70 along c and 2.36 along b, with a root mean square of 2.97. On their own k-mesh, these sums have 0.45 states per eV and atom at the Fermi level.", "The resistivity times λ is 14.5 × 10⁻¹⁶ Ω m² along a, 25.7 along c and 37.6 along b, with a harmonic mean of 22.3.", "The remaining notes are on the crystal's structure and ground state.", "The magnetic order is undecided, since the lowest states are too close to rank with confidence."]}, "run_times": {"this_property": ["r²SCAN single point with band energies, 8 runs (16 atoms, 320 k-points, spin-polarised): from 45 s (bands at 54 k-points) to 84 s (bands at 424 k-points) on 16 vCPUs (AMD EPYC), summing to 9.6 min.", "BoltzTraP2, band interpolation and Boltzmann transport, 4 runs (16 atoms): from 2 s (18 bands, 54 irreducible k-points) to 15 s (20 bands, 847 irreducible k-points) on 4 vCPUs, summing to 25 s.", "Together these used 2.6 vCPU-hours."]}}